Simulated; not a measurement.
{"formula": "CaZn2P2", "space_group": "P-3m1", "property": "relaxed structure and ground state", "method": {"name": "r²SCAN", "program": "dft", "in_general": "The crystal is relaxed with density functional theory in a plane-wave PAW code, using r²SCAN, a meta-GGA functional, with spin. DFT starts from a learned potential's guess (PET-MAD or PET-OMat) where that lies near the starting structure, and from the starting structure too where the guess goes far. A few collinear magnetic orders are tried wherever a moment survives, and the relaxation keeps the starting symmetry unless such an order lowers it. All this is at 0 K, for perfectly ordered crystals, without zero-point energy, spin–orbit coupling, a Hubbard U or long-range dispersion forces."}, "structure": {"cell": {"a": 4.013, "c": 6.812}, "sites": [["Ca", "1a", 0, 0, 0], ["Zn", "2d", "1/3", "2/3", 0.3668], ["P", "2d", "1/3", "2/3", 0.7367]], "relaxed_in": "r²SCAN", "starting_structure": "a measured one from the Crystallography Open Database", "before_relaxation": {"space_group": "P-3m1", "cell": {"a": 4.038, "c": 6.836}, "sites": [["Ca", "1a", 0, 0, 0], ["Zn", "2d", "1/3", "2/3", 0.3682], ["P", "2d", "1/3", "2/3", 0.7394]]}}, "values": {"volume_Å3_per_atom": 19.0, "density_g_per_cm3": 4.07, "formation_energy_eV_per_atom": -0.847, "cohesive_energy_eV_per_atom": 3.21, "band_gap_eV": 1.12, "least_direct_gap_eV": 1.43, "magnetic_order": "none"}, "measured": ["Measured at an unlisted temperature: a = 4.038 Å and c = 6.836 Å (Zeitschrift für Naturforschung B 32, 753, 1977; COD 7221217). The relaxed volume is 1.6% smaller. In the measured cell, the relaxed fractional coordinates put every atom within 0.02 Å of its measured place."], "notes_on_the_results": {"notes": ["Relaxed CaZn₂P₂: space group P-3m1, 5 atoms in the primitive cell, 19.00 Å³ per atom, 4.07 g/cm³", "Neighbours: Ca has 6 P at 2.93 Å [CaP₆ octahedron, angles 86 to 94°]. Zn has 4 P (3 at 2.42 and 1 at 2.52 Å) and 3 Zn at 2.94 Å [ZnP₄ tetrahedron]. P has 4 Zn (3 at 2.42 and 1 at 2.52 Å) and 3 Ca at 2.93 Å. The shortest Ca–Zn distance is 3.41 Å.", "Formation energy: −0.847 eV per atom, from fcc Ca (space group Fm-3m), hcp Zn (space group P6_3/mmc) and black P (space group Cmce; measured enthalpies usually start from red P or else from white P, which lies higher).", "Magnetism: no moments survive from a start with parallel spins.", "Band gap (r²SCAN): 1.12 eV, indirect, from Γ to M. The least direct gap is 1.43 eV, at Γ."]}, "run_times": {"this_calculation": ["r²SCAN single point, 2 runs (5 atoms): 7 s (450 k-points) and 8 s (144 k-points, spin-polarised) on 4 vCPUs (AMD EPYC).", "r²SCAN relaxation (5 atoms, 144 k-points, 4 steps): 7 s on 4 vCPUs (AMD EPYC).", "r²SCAN single point with band energies, 2 runs (5 atoms, 144 k-points): 4 s (bands at 11 k-points) and 8 s (bands at 83 k-points) on 4 vCPUs (AMD EPYC).", "Together these used 2.3 vCPU-minutes."]}}